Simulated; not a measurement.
{"formula": "Ca3Ga2N4", "space_group": "C2/c", "property": "point defect", "of": {"defect": "Tb on Ca's site", "site": ["Ca", "4e", 0, 0.1016, 0.25]}, "method": {"name": "r²SCAN supercell at one k-point, searched from several starting structures in PBEsol, corrected for its size, and set against HSE06's band edges, with the 4f electrons of Tb held in the core, as many as Tb³⁺ has", "program": "VASP 6.6.1, with our DFT code for the band edges and the permittivity, and pydefect 0.10.1 for the correction", "known_error": "This sort of defect wasn't checked systematically, but donors' levels deeper than 0.1 eV were 0.4 eV from measured ones on average, and anion vacancies' 0.6 eV; any level at which the 4f shell of Tb gains or loses an electron is missing, and so is any charge that needs one; formation energies were 0.5 eV off for Schottky and Frenkel pairs, nearly all in halides, and a like calculation of neutral oxygen vacancies was 0.8 eV off."}, "notes": ["This Tb has its usual valence at a charge of +1, so at −1 the last electrons may be trapped on the host's atoms beside it. Only the nearest neighbours are listed, so longer bonds may be left out. HSE06 often makes so wide a gap too narrow, by a few tenths of an eV or, in the widest, by over 2 eV, so levels may lie further from one edge or both than is given, and one just inside the true gap may be missed. The edges' error also passes into the formation energies of charged states, and of those with a shallow or localised carrier.", "The remaining notes are on the crystal's structure and ground state.", "The gap in r²SCAN is typically 20 to 30% too narrow, by our tests."], "structure": {"cell": {"a": 10.628, "b": 8.321, "c": 5.553, "beta": 91.19}, "sites": [["Ca", "4e", 0, 0.1016, 0.25], ["Ca", "8f", 0.1163, 0.3647, 0.5449], ["Ga", "8f", 0.203, 0.1192, 0.9054], ["N", "8f", 0.1178, 0.325, 0.0185], ["N", "8f", 0.158, 0.0812, 0.568]], "relaxed_in": "r²SCAN", "starting_structure": "a measured one from the Crystallography Open Database"}, "values": {"host_band_gap_eV": 3.18, "stable_charges": [1, -1], "transition_levels": [{"charges": "+1/-1", "above_valence_band_eV": 2.85, "below_conduction_band_eV": 0.33}], "formation_energy_with_fermi_level_at_valence_band_top_eV": {"+1": -0.76, "-1": 4.94}, "formation_energy_with_fermi_level_in_mid_gap_eV": 0.83, "growth_for_these_energies": {"favours_the_defect": "most", "chemical_potentials_from_elements_at_0_K_eV": {"Tb": -2.85, "Ca": -1.16}, "in_equilibrium_with": ["N₂ gas at 1000 K and 1 bar", "solid TbN from the Materials Project", "solid CaGaN from the Materials Project"]}}, "ground_state": {"method": "r²SCAN", "program": "our DFT code", "energy_above_hull_meV_per_atom": 0, "magnetic_order": "none"}, "notes_on_the_results": {"notes": ["Charges from +1 to −1 were calculated, in a supercell of 72 atoms whose images lie 10.0 Å apart. There, at one mean-value k-point, away from Γ, VASP relaxed ten defect structures with PBEsol, and then, with r²SCAN, the best at each charge that the defect held. A relaxation stops, often at its first step in the second functional, once it is predicted to gain under 4 meV more in the first or 8 meV in the second, and that gain is counted. One that runs out of steps may have up to 50 meV left. The size correction (after Kumagai and Oba) uses a static permittivity of 16 to 23 by axis. Of two sites it is on the one that is lowest at a charge of +1, by 0.09 eV in PBEsol. Its other charges were started only there, and on another site its levels may differ.", "Aligned by the mean electrostatic potential, HSE06's valence-band top lies 0.49 eV below r²SCAN's, and its conduction-band bottom 0.14 eV above r²SCAN's, whose gap is 2.55 eV with the supercell's settings. Unless it is said below, a deep level stays put while those edges move, so its depth changes by that edge's shift.", "The level (+1/−1) takes more than one electron at once (negative U), and there the charge 0 lies 0.32 eV higher by a hydrogen-like estimate.", "At a charge of +1, it has 6 N at 2.37 to 2.51 Å and 2 Ga at 2.94 Å, where Ca had 6 N at 2.42 to 2.60 Å and 2 Ga at 2.92 Å. At a charge of −1, it has 6 N at 2.36 to 2.72 Å and 2 Ga at 3.11 Å, where Ca had 6 N at 2.42 to 2.60 Å and 2 Ga at 2.92 Å, and lies 0.3 Å off the site, and 2 N atoms have moved 0.8 to 1.0 Å off their sites.", "The 4f electrons of Tb are held in the core, so any band edge, level or trapping that they would bring is left out. At a charge of −1 the extra electrons spread widely from each of the search's usual starting structures that settled in PBEsol, whose conduction band lies too low. So four distorted starting structures were relaxed again at a k-point where that band lies 0.35 eV higher. The lowest structure that kept those electrons localised was relaxed in r²SCAN at the usual k-point, and kept them there too.", "N₂ is taken as no richer than at 1000 K and 1 bar, and all else is at 0 K. With the Fermi level less than 0.76 eV above the valence-band top its energy is below zero, so it would form until it had pushed the Fermi level back."]}, "run_times": {"this_property": ["Our DFT code, r²SCAN single point (18 atoms, 36 k-points): 9 s on 4 vCPUs (AMD EPYC).", "Our DFT code, HSE06 single point (18 atoms, 36 k-points): 60 s on 16 vCPUs (AMD EPYC).", "Our DFT code, r²SCAN single point with band energies (18 atoms, 90 k-points, bands at 4 k-points): 18 s on 4 vCPUs (AMD EPYC).", "Our DFT code, r²SCAN DFPT Γ-point phonons, permittivity and Born charges with their ground state (18 atoms, 72 k-points, further k-points of its own for the field's response): 47 s on 16 vCPUs (AMD EPYC).", "pydefect, finite-size charge corrections, 14 runs: 2 to 4 s each on 4 vCPUs, summing to 43 s.", "Its runs, timed or not, include those on the perfect crystal, and any on an element, but not those behind its hull of competing phases."]}}